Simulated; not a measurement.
{"formula": "BaAg2CuV2O8", "space_group": "P-1", "property": "Bader charges", "method": {"name": "r²SCAN, with Bader's analysis of the density", "program": "our DFT code", "known_error": "In our tests on over 100 crystals, our DFT code's and VASP's mean charges of an element differed by 0.01 e in the median, and by about 0.3 e at most, in perchlorates, where our DFT code's match a calculation with all the electrons."}, "notes": ["Sites are numbered by element in the order of the structure's list, and are given only where an element's atoms differ by 0.05 e or more.", "A Bader charge is not an oxidation state: in a salt it's usually smaller, and in an alloy it also counts how the atoms share the space.", "Our own script averages the atoms' charges, and gives any maximum of the density on a bond between two like atoms of a non-metal or metalloid to those atoms.", "The remaining notes are on the crystal's structure and ground state.", "r²SCAN binds monovalent Cu in oxides too weakly against divalent Cu and the metal, by about 0.1 eV for each Cu atom in our test against measurement. So it makes Cu₂O unstable against CuO and Cu, though the real one is stable.", "r²SCAN can choose the wrong magnetic order, or give one to a crystal that really has none."], "caution": "The crystal's structure or ground state is in some doubt; see the notes after the results.", "structure": {"cell": {"a": 5.396, "b": 5.629, "c": 14.25, "alpha": 95.94, "beta": 90.85, "gamma": 117.09}, "sites": [["Ag", "2i", 0.2887, 0.5939, 0.0906], ["Ag", "2i", 0.3328, 0.6789, 0.5906], ["Ba", "2i", 0.0527, 0.0715, 0.7521], ["Cu", "1a", 0, 0, 0], ["Cu", "1b", 0, 0, 0.5], ["V", "2i", 0.3344, 0.6741, 0.3723], ["V", "2i", 0.3713, 0.7428, 0.875], ["O", "2i", 0.0746, 0.7512, 0.4153], ["O", "2i", 0.1831, 0.4551, 0.9242], ["O", "2i", 0.2586, 0.3542, 0.3902], ["O", "2i", 0.2811, 0.992, 0.9171], ["O", "2i", 0.2692, 0.1498, 0.1071], ["O", "2i", 0.2848, 0.6697, 0.7583], ["O", "2i", 0.3344, 0.0931, 0.5786], ["O", "2i", 0.3484, 0.7085, 0.2558]], "relaxed_in": "r²SCAN", "starting_structure": "a calculated one from the Materials Project"}, "values": {"mean_charges_e": {"Ag": 0.7, "Ba": 1.65, "Cu": 1.28, "V": 2.21, "O": -1.1}, "charges_of_unlike_sites_e": {"O1": -1.11, "O2": -1.07, "O3": -1.09, "O4": -1.11, "O5": -1.14, "O6": -1.06, "O7": -1.11, "O8": -1.08}, "mean_basin_volumes_Å3": {"Ag": 18.0, "Ba": 23.2, "Cu": 9.5, "V": 7.3, "O": 13.5}}, "ground_state": {"method": "r²SCAN", "program": "our DFT code", "energy_above_hull_meV_per_atom": 13, "magnetic_order": "antiferromagnetic"}, "notes_on_the_results": {"notes": ["The remaining notes are on the crystal's structure and ground state.", "Without a U, the gap in r²SCAN of a compound with moments on an open d shell can be several times too narrow."]}, "run_times": {"this_property": ["Our DFT code, r²SCAN single point with Bader charges (56 atoms, 64 k-points, spin-polarised): 4.2 min on 16 vCPUs (AMD EPYC)."]}}